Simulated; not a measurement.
{"material": "Y2Ir3Si5", "space_group": "Ibam (72)", "method": "Plane-wave PAW DFT in our DFT code, on a perfect, fully ordered crystal, which may really be disordered, or stable only at another pressure or temperature. The main method, r²SCAN, relaxed it at 0 K within its space group, and searched its primitive cell for a lower electronic or magnetic state. Its Fermi surface is in r²SCAN, PBEsol, LAK (the meta-GGA of Lebeda, Aschebrock and Kümmel), HSE06 and r²SCAN with spin–orbit coupling, all from that structure and any moments, with no further search. Spin–orbit coupling is left out unless it's named. The interpolated bands were cut into sheets at a row of energies, for a thermal mean at 295 K, and Chambers's formula was summed over the electrons' semiclassical orbits on them, without magnetic breakdown. Except in any section on phonons, the scattering isn't calculated. Every state is assumed to have either the same mean free path λ or the same relaxation time, whose size then cancels from the weak-field Hall coefficient. In r²SCAN, PBEsol, LAK, HSE06 and r²SCAN with spin–orbit coupling the sheets are the program's coarser ones, since the run with the usual ones failed. The Hall tensors for assumed scattering in r²SCAN, PBEsol, LAK, HSE06 and r²SCAN with spin–orbit coupling, at 295 K, and any bands' parts of them, come instead from further runs, in which our own code summed the weak-field limit of Chambers's formula over the sheets' triangles, with no orbits. Those sheets were cut at the usual accuracy, though in HSE06 and r²SCAN with spin–orbit coupling without the program's optional refinement.", "definitions": "The Hall tensor R is that of E = (R B) × J, and is negative for electrons. Its mean is a third of its trace. The Hall density is 1/|eR|, from that mean, and counts the carriers only for a single round pocket. ρλ is the resistivity times an equal path, and its mean is that of the mean conductivity. The Hall mobility is the size of the mean R over the mean resistivity, so in an anisotropic metal it mixes directions. It's left out where the anisotropy is extreme, or puts it above the mobility for every choice of axes. The ballistic conductance is per area of the named plane. x lies along a, y in the plane of a and b, and z at right angles to both.", "tests": "Our tests, as shares of a Hall tensor's largest component (or of 0.5e-10 m³/C, if that is more), for assumed scattering: in the main method, finer meshes and sheets moved about 4,000 metals' tensors at 0 K by a median 0.3%, about one in 100 by over 10%, and the worst by 56%. Our own sum over the triangles stands in for the orbits where the usual sheets failed, where ρλ differs over tenfold between directions, or where the tensors at 0 and 295 K lie very far apart. In PBEsol, VASP with BoltzTraP2 repeated 131 cells of up to 8 atoms within a median 2.5% for equal paths and 5% for equal times, though a tenth were over about 20% off, and the worst 73%. The finer settings moved the mean transverse magnetoresistance at 100 T nm by a median 0.3% of itself and up to 20%, where it's over 0.001%. HSE06's k-mesh is twice as coarse as the others', and neither it nor the phonons' meshes were tested.", "lab_check": "Our Hall coefficients missed their lab check, which was fixed beforehand for equal paths. In 15 nonmagnetic compounds at room temperature, two of them silicides and none an aluminide, the main method's differed from the measured ones by a median 59%, with one sign wrong, and 5 of 14 elements' signs were wrong too. For equal times the compounds' differed by 57%, with no sign wrong. With the phonons' own scattering they differed by 39%, with no sign wrong, in the 14 that gave a value. Most of the measurements are of films or were read off figures, and three doubtful ones were left out. Other studies of three of our worst misses, which we looked for only afterwards, differ from those used by up to tenfold and lie nearer to ours, so these figures may overstate our errors up to twofold.", "doubts": ["Some of these results are doubtful; see the notes after them."], "with_the_phonons'_scattering": "Its phonons weren't calculated, so its stability is unchecked too.", "Hall_coefficient_at_295_K_for_assumed_scattering_1e-10_m3_C": {"r²SCAN": {"equal_mean_free_paths": {"field along a": 3.97, "field along b": -2.66, "field along c": 2.88, "mean": 1.4}, "equal_relaxation_times": {"field along a": 5.49, "field along b": -4.69, "field along c": 8.1, "mean": 2.96}}, "PBEsol": {"equal_mean_free_paths": {"field along a": 4.11, "field along b": -3.34, "field along c": 3.89, "mean": 1.55}, "equal_relaxation_times": {"field along a": 5.65, "field along b": -4.18, "field along c": 9.06, "mean": 3.51}}, "LAK": {"equal_mean_free_paths": {"field along a": 3.95, "field along b": -2.97, "field along c": 2.55, "mean": 1.18}, "equal_relaxation_times": {"field along a": 4.95, "field along b": -5.19, "field along c": 7.28, "mean": 2.35}}, "HSE06": {"equal_mean_free_paths": {"field along a": 4.33, "field along b": -3.27, "field along c": 5.63, "mean": 2.23}, "equal_relaxation_times": {"field along a": 6.54, "field along b": -4.66, "field along c": 10.1, "mean": 3.99}}, "r²SCAN with spin–orbit coupling": {"equal_mean_free_paths": {"field along a": 7.1, "field along b": -3.13, "field along c": 1.7, "mean": 1.89}, "equal_relaxation_times": {"field along a": 9.69, "field along b": -2.03, "field along c": 8.64, "mean": 5.43}}}, "its_mean_for_equal_paths": {"sign": "All 5 methods with a value have it positive, though they share that assumption.", "range_across_methods_1e-10_m3_C": 1.05, "as_percent_of_their_mean_size": 64.0}, "from_that_mean": {"r²SCAN": {"sign": "as of holes", "Hall_density_1e22_per_cm3": 4.47, "Hall_density_per_atom": 0.738, "Hall_mobility_for_each_nm_of_path_cm2_V_s": 0.474}, "PBEsol": {"sign": "as of holes", "Hall_density_1e22_per_cm3": 4.02, "Hall_density_per_atom": 0.663, "Hall_mobility_for_each_nm_of_path_cm2_V_s": 0.537}, "LAK": {"sign": "as of holes", "Hall_density_1e22_per_cm3": 5.3, "Hall_density_per_atom": 0.875, "Hall_mobility_for_each_nm_of_path_cm2_V_s": 0.403}, "HSE06": {"sign": "as of holes", "Hall_density_1e22_per_cm3": 2.8, "Hall_density_per_atom": 0.462, "Hall_mobility_for_each_nm_of_path_cm2_V_s": 0.769}, "r²SCAN with spin–orbit coupling": {"sign": "as of holes", "Hall_density_1e22_per_cm3": 3.3, "Hall_density_per_atom": 0.545, "Hall_mobility_for_each_nm_of_path_cm2_V_s": 0.519}}, "by_band_in_r²SCAN_for_equal_paths": {"about": "The bands near the Fermi level, upwards in energy, but for those with next to no part. Two that a screw axis sticks together on a face of the zone count as one.", "bands": [{"percent_of_the_conductivity": 0.0, "part_of_the_mean_Hall_coefficient_1e-10_m3_C": 0.013}, {"percent_of_the_conductivity": 3.6, "part_of_the_mean_Hall_coefficient_1e-10_m3_C": 3.83}, {"percent_of_the_conductivity": 46.0, "part_of_the_mean_Hall_coefficient_1e-10_m3_C": 6.96}, {"percent_of_the_conductivity": 45.0, "part_of_the_mean_Hall_coefficient_1e-10_m3_C": -7.01}, {"percent_of_the_conductivity": 5.3, "part_of_the_mean_Hall_coefficient_1e-10_m3_C": -2.4}]}, "magnetoresistance": {"about": "The rise of the resistivity in a field, in % and to no finer than 0.001, for equal paths. It depends only on the field times the path. A mean is over fields and currents along x, y and z. These values have no lab check.", "transverse_mean": {"r²SCAN": {"100 T nm": 4.2, "1000 T nm": 88.0}, "PBEsol": {"100 T nm": 4.2, "1000 T nm": 88.0}, "LAK": {"100 T nm": 4.3, "1000 T nm": 87.0}, "HSE06": {"100 T nm": 4.3, "1000 T nm": 89.0}, "r²SCAN with spin–orbit coupling": {"100 T nm": 3.5, "1000 T nm": 90.0}}, "longitudinal_mean": {"r²SCAN": {"100 T nm": 2.1, "1000 T nm": 28.0}, "PBEsol": {"100 T nm": 2.2, "1000 T nm": 30.0}, "LAK": {"100 T nm": 2.1, "1000 T nm": 28.0}, "HSE06": {"100 T nm": 2.1, "1000 T nm": 26.0}, "r²SCAN with spin–orbit coupling": {"100 T nm": 1.5, "1000 T nm": 25.0}}, "in_r²SCAN_at_100_T_nm": {"field along x": {"current along x": 2.2, "current along y": 5.7, "current along z": 5.0}, "field along y": {"current along x": 3.5, "current along y": 2.2, "current along z": 3.4}, "field along z": {"current along x": 3.3, "current along y": 4.5, "current along z": 2.0}}}, "Fermi_surface": {"r²SCAN": {"rho_lambda_1e-16_ohm_m2": {"along a": 36.4, "along b": 31.5, "along c": 23.4, "mean": 29.4}, "mean_speed_1e5_m_s": 3.85, "ballistic_conductance_1e15_S_m2": {"(001)": 0.294, "(100)": 0.217, "(010)": 0.236, "(110)": 0.236, "(101)": 0.28, "(011)": 0.283, "(111)": 0.273}}, "PBEsol": {"rho_lambda_1e-16_ohm_m2": {"along a": 35.8, "along b": 31.3, "along c": 22.7, "mean": 28.9}, "mean_speed_1e5_m_s": 3.6, "ballistic_conductance_1e15_S_m2": {"(001)": 0.3, "(100)": 0.22, "(010)": 0.237, "(110)": 0.24, "(101)": 0.285, "(011)": 0.29, "(111)": 0.279}}, "LAK": {"rho_lambda_1e-16_ohm_m2": {"along a": 35.6, "along b": 31.0, "along c": 23.6, "mean": 29.2}, "mean_speed_1e5_m_s": 3.88, "ballistic_conductance_1e15_S_m2": {"(001)": 0.293, "(100)": 0.221, "(010)": 0.239, "(110)": 0.24, "(101)": 0.28, "(011)": 0.284, "(111)": 0.274}}, "HSE06": {"rho_lambda_1e-16_ohm_m2": {"along a": 36.0, "along b": 29.5, "along c": 23.9, "mean": 29.0}, "mean_speed_1e5_m_s": 4.39, "ballistic_conductance_1e15_S_m2": {"(001)": 0.29, "(100)": 0.22, "(010)": 0.247, "(110)": 0.243, "(101)": 0.279, "(011)": 0.283, "(111)": 0.273}}, "r²SCAN with spin–orbit coupling": {"rho_lambda_1e-16_ohm_m2": {"along a": 37.2, "along b": 38.4, "along c": 34.0, "mean": 36.5}, "mean_speed_1e5_m_s": 3.13, "ballistic_conductance_1e15_S_m2": {"(001)": 0.212, "(100)": 0.197, "(010)": 0.19, "(110)": 0.203, "(101)": 0.209, "(011)": 0.213, "(111)": 0.21}}}, "at_0_K": {"Hall_coefficient_1e-10_m3_C": {"r²SCAN": {"equal_mean_free_paths": {"field along a": 2.95, "field along b": -2.94, "field along c": 4.12, "mean": 1.38}, "equal_relaxation_times": {"field along a": 6.73, "field along b": -5.7, "field along c": 10.0, "mean": 3.69}}}, "largest_change_of_a_component_with_finer_meshes_and_sheets_in_r²SCAN": {"equal_mean_free_paths": {"1e-10_m3_C": 0.035, "percent_of_the_largest_component": 0.9}, "equal_relaxation_times": {"1e-10_m3_C": 0.009, "percent_of_the_largest_component": 0.1}}}, "copper_calculated_likewise": {"Hall_coefficient_at_295_K_1e-10_m3_C": {"with_the_phonons'_scattering": {"r²SCAN": -0.399, "PBEsol": -0.389, "RPBE": -0.477}, "equal_mean_free_paths": {"r²SCAN": -0.357, "PBEsol": -0.358, "LAK": -0.35, "HSE06": -0.375}, "equal_relaxation_times": {"r²SCAN": -0.452, "PBEsol": -0.453, "LAK": -0.444, "HSE06": -0.472}}, "transverse_magnetoresistance_at_100_T_nm_percent": {"r²SCAN": 0.027, "PBEsol": 0.027, "LAK": 0.027, "HSE06": 0.028}}, "structure_in_r²SCAN": {"conventional_cell": {"lengths_A": [9.9412, 11.4212, 5.8148], "angles_deg": [90.0, 90.0, 90.0]}, "primitive_vectors_A": [[-4.9706, 5.7106, 2.9074], [4.9706, -5.7106, 2.9074], [4.9706, 5.7106, -2.9074]], "fractional_sites": [["Y", 0.3694, 0.2292, 0.5986], ["Y", 0.6306, 0.7708, 0.4014], ["Y", 0.8694, 0.2708, 0.1402], ["Y", 0.1306, 0.7292, 0.8598], ["Ir", 0.25, 0.25, 0.0], ["Ir", 0.75, 0.75, 0.0], ["Ir", 0.6396, 0.1145, 0.7541], ["Ir", 0.3604, 0.8855, 0.2459], ["Ir", 0.1396, 0.3855, 0.5251], ["Ir", 0.8604, 0.6145, 0.4749], ["Si", 0.25, 0.75, 0.5], ["Si", 0.75, 0.25, 0.5], ["Si", 0.4766, 0.25, 0.2266], ["Si", 0.0234, 0.25, 0.7734], ["Si", 0.5234, 0.75, 0.7734], ["Si", 0.9766, 0.75, 0.2266], ["Si", 0.106, 0.1548, 0.2608], ["Si", 0.894, 0.8452, 0.7392], ["Si", 0.606, 0.3452, 0.9511], ["Si", 0.394, 0.6548, 0.0489]]}, "notes_on_the_results": {"doubts": ["In HSE06 the program warned of a possible lower state, with a gap or unpaired spins, though true metals can get that warning too. None was searched for.", "In r²SCAN its bands' parts of the mean Hall coefficient for equal paths nearly cancel, so unequal scattering could change even its sign."]}, "run_times": ["relaxation of the crystal in our DFT code, with no result as it ran out of memory: 1,459 s on 32 vCPUs (Intel Xeon).", "r²SCAN relaxation of the crystal, with a search for lower electronic states, in our DFT code (20 atoms): 147 s on one H100.", "r²SCAN Fermi sheets at 295 K, with their orbits in a magnetic field, in our DFT code, in which at least one calculation stopped for want of memory: 446 s on 16 vCPUs (Intel Xeon).", "r²SCAN Fermi sheets at 295 K, with their orbits in a magnetic field, in our DFT code (20 atoms): 146 s on 16 vCPUs (AMD EPYC).", "r²SCAN Fermi sheets at 0 K, with their orbits in a magnetic field, in our DFT code, 2 runs (20 atoms): 79 to 274 s each on 16 vCPUs (AMD EPYC, Intel Xeon).", "PBEsol Fermi sheets at 295 K, with their orbits in a magnetic field, in our DFT code, in which at least one calculation stopped for want of memory: 228 s on 16 vCPUs (AMD EPYC).", "PBEsol Fermi sheets at 295 K, with their orbits in a magnetic field, in our DFT code (20 atoms): 124 s on 16 vCPUs (Intel Xeon).", "LAK Fermi sheets at 295 K, with their orbits in a magnetic field, in our DFT code, in which at least one calculation stopped for want of memory: 360 s on 16 vCPUs (Intel Xeon).", "LAK Fermi sheets at 295 K, with their orbits in a magnetic field, in our DFT code (20 atoms): 220 s on 16 vCPUs (Intel Xeon).", "HSE06 Fermi sheets at 295 K, with their orbits in a magnetic field, in our DFT code, in which at least one calculation stopped for want of memory: 726 s on 16 vCPUs (Intel Xeon).", "HSE06 Fermi sheets at 295 K, with their orbits in a magnetic field, in our DFT code (20 atoms): 137 s on 16 vCPUs (AMD EPYC).", "r²SCAN with spin–orbit coupling Fermi sheets at 295 K, with their orbits in a magnetic field, in our DFT code, in which at least one calculation stopped for want of memory: 741 s on 16 vCPUs (Intel Xeon).", "r²SCAN with spin–orbit coupling Fermi sheets at 295 K, with their orbits in a magnetic field, in our DFT code (20 atoms): 327 s on 16 vCPUs (AMD EPYC).", "r²SCAN Fermi sheets at 295 K, for the sum over their triangles, in our DFT code (20 atoms): 777 s on 16 vCPUs (Intel Xeon 6975P-C).", "PBEsol Fermi sheets at 295 K, for the sum over their triangles, in our DFT code, 2 runs (20 atoms): 72 to 506 s each on 16 vCPUs (AMD EPYC).", "LAK Fermi sheets at 295 K, for the sum over their triangles, in our DFT code, 2 runs (20 atoms): 203 to 585 s each on 16 vCPUs (AMD EPYC, Intel Xeon).", "HSE06 Fermi sheets at 295 K, for the sum over their triangles, in our DFT code (20 atoms): 291 s on 16 vCPUs (AMD EPYC).", "r²SCAN with spin–orbit coupling Fermi sheets at 295 K, for the sum over their triangles, in our DFT code (20 atoms): 531 s on 16 vCPUs (AMD EPYC)."]}